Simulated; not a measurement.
{"formula": "ScPd6Pb", "space_group": "P4/mmm", "property": "relaxed structure and formation energy", "method": {"name": "r²SCAN", "program": "our DFT code", "known_error": "On alloys and other crystals with few anions or none in our tests, it missed measured formation enthalpies by 0.05 eV per atom and volumes by 1.5% on average. Its competing phases and elements may have used any of our builds. Put on one zero, their energies agreed within 0.13 meV per atom in nine of ten, but about one magnetic run in fifty ended in another state."}, "notes": ["A learned potential took the relaxation's first steps, and DFT finished it. No distortion of lower symmetry was looked for, except any that an order of spins or orbitals brings, so the crystal may be unstable against one.", "The values with spin–orbit coupling rest on a further run, with no atom moved. All the others leave it out. In our tests on six compounds, our DFT code and VASP differed by 0.01 eV per atom on average in the coupling's effect on the formation energy.", "The hull is built from a list of measured and predicted phases of these elements, in the same method. Most of those were relaxed by a learned potential and then loosely by DFT, which in a few left the potential's cell as it was.", "In our tests the cohesive energies of 22 transition metals missed by 0.4 eV per atom on average, and a compound carries its elements' errors in proportion.", "Without spin–orbit coupling, which lowers free atoms of Tl, Pb, Bi and Po, the cohesive energy is too high.", "The states at the Fermi level are averaged over about 0.1 eV.", "A label such as Pd1 counts that element's sites, in the structure's order.", "The formation energy is relative to hcp Sc (ferromagnetic in r²SCAN, unlike the real metal; the moments lower that metal by about 40 meV per Sc atom), fcc Pd (ferromagnetic in r²SCAN, unlike the real metal; the moments lower that metal by about 10 meV per Pd atom) and fcc Pb.", "Our list of phases has no other structure of this formula, so none was compared."], "values": {"formation_energy_eV_per_atom": -0.598, "energy_above_hull_meV_per_atom": 0, "cohesive_energy_eV_per_atom": 4.53, "band_gap_eV": 0.0, "states_at_fermi_level_per_eV_per_atom": 0.29, "unenhanced_sommerfeld_coefficient_mJ_per_K2_per_mol_of_atoms": 0.69, "density_g_per_cm3": 11.35, "volume_Å3_per_atom": 16.28, "magnetic_order": "none", "formation_energy_with_spin_orbit_eV_per_atom": -0.582, "band_gap_with_spin_orbit_eV": 0.0, "states_at_fermi_level_with_spin_orbit_per_eV_per_atom": 0.32, "dimensions_of_bonding": 3, "is_polar": false, "nearest_neighbours_Å": {"Pd–Pd": 2.8, "Sc–Pd": 2.8, "Pd–Pb": 2.84}, "neighbours": {"Sc": "12 Pd (8 at 2.80 and 4 at 2.84 Å) [cuboctahedron]", "Pd1": "8 Pd at 2.80 Å and 4 Sc at 2.84 Å [cuboctahedron]", "Pd2": "4 Pb at 2.84 Å and 8 Pd at 2.89 Å [cuboctahedron]", "Pd3": "2 Sc at 2.80 Å, 8 Pd (2 at 2.80, 4 at 2.84 and 2 at 2.89 Å) and 2 Pb at 2.89 Å [cuboctahedron]", "Pb": "12 Pd (4 at 2.84 and 8 at 2.89 Å) [cuboctahedron]"}, "lowest_mixture_of_other_formulas": [{"formula": "ScPd9Pb2", "space_group": "P4/mmm", "share_of_atoms": 0.643, "formation_energy_eV_per_atom": -0.503, "structure_is_from": "Alexandria"}, {"formula": "Sc4Pd15Pb", "space_group": "P4/mmm", "share_of_atoms": 0.357, "formation_energy_eV_per_atom": -0.758, "structure_is_by_analogy": true}], "energy_above_that_mixture_meV_per_atom": -4}, "structure": {"cell": {"a": 4.023, "c": 8.047}, "sites": [["Sc", "1a", 0, 0, 0], ["Pd", "1c", 0.5, 0.5, 0], ["Pd", "1d", 0.5, 0.5, 0.5], ["Pd", "4i", 0, 0.5, 0.2426], ["Pb", "1b", 0, 0, 0.5]], "relaxed_in": "r²SCAN", "before_relaxation": {"source": "a calculated one from the Alexandria database", "space_group": "P4/mmm", "cell": {"a": 4.065, "c": 8.097}, "sites": [["Sc", "1a", 0, 0, 0], ["Pd", "1c", 0.5, 0.5, 0], ["Pd", "1d", 0.5, 0.5, 0.5], ["Pd", "4i", 0, 0.5, 0.2424], ["Pb", "1b", 0, 0, 0.5]]}}, "notes_on_the_results": {"notes": ["The relaxed crystal is itself among the listed phases, one from Alexandria.", "No lower state came from starting with parallel spins."]}, "run_times": {"relaxation_and_ground_state": ["The learned potential PET-MAD, first guess at the structure, which DFT may not use (8 atoms): 9 s on 4 vCPUs (Intel Xeon).", "Our DFT code, r²SCAN single point, 5 runs (8 atoms): from 12 s (216 k-points, light settings) to 25 s (648 k-points) on 4 vCPUs (Intel Xeon), summing to 89 s.", "Our DFT code, r²SCAN relaxation (8 atoms, 294 k-points, 6 steps): 22 s on 4 vCPUs (Intel Xeon).", "Our DFT code, r²SCAN single point with band energies (8 atoms, 384 k-points, bands at 160 k-points): 27 s on 4 vCPUs (Intel Xeon).", "Our DFT code, r²SCAN single point with density of states (8 atoms, 144 k-points, 1,152-point k-mesh for the density of states): 25 s on 4 vCPUs (Intel Xeon).", "Our DFT code, r²SCAN+SOC single point with density of states (8 atoms, 144 k-points, 1,152-point k-mesh for the density of states): 24 s on 16 vCPUs (Intel Xeon).", "Together these used 18 vCPU-minutes."]}}